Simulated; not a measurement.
{"formula": "LaYAu", "space_group": "Amm2", "property": "optical response and colour of a metal", "method": {"name": "r²SCAN", "program": "dft", "known_error": "In our tests on 21 metals, its reflectance near 633 nm missed the measured one by 4 percentage points in the median, but by 19 to 28 in copper, TiN and AuAl₂, and in an earlier test by 38 in VN."}, "notes": ["The spectrum is that of independent particles, without local fields or spin–orbit coupling. The free electrons' damping isn't calculated, but taken as 0.1 eV. The transitions between bands are smeared by 0.1 eV, and their lifetimes, which would smooth peaks and dips, are left out.", "A reflectance is a flat surface's at normal incidence, and the colour is that of its mirror reflection in daylight. They and ε are means over polarisations. The film is free-standing and has that mean ε, and the sunlight is AM1.5G. The sphere is far smaller than the wavelength, and a value for a range is a mean over photon energy.", "r²SCAN puts the filled d bands of Au too high, so any transitions from them begin too low, in a true metal by some tenths of an eV. r²SCAN misplaces the f levels of La, so the transitions from or to them are unreliable.", "The lowest plasmon is taken as the first energy at which ε₁ rises through zero with an ε₂ under 2, or under 5 if that zero is sharp. The strongest peak of energy loss can lie far higher. Over 8 eV ε₁ often grazes zero, so the plasmon can be many eV wide, and another zero could have counted. Its energy hasn't been tested against measurement."], "structure": {"cell": {"a": 5.043, "b": 12.23, "c": 8.462}, "sites": [["La", "2a", 0, 0, 0], ["La", "4d", 0, 0.194, 0.4012], ["Y", "2b", 0.5, 0, 0.3154], ["Y", "4e", 0.5, 0.1387, 0.7099], ["Au", "2a", 0, 0, 0.6297], ["Au", "4e", 0.5, 0.1587, 0.0546]], "relaxed_in": "r²SCAN", "starting_structure": "a calculated one from the Alexandria database"}, "values": {"unscreened_plasma_energy_of_free_electrons_eV": 2.63, "polarisation_of_plasmon_and_onset": "none, as they are those of the mean ε", "lowest_plasmon_eV": 11.73, "interband_onset_eV": null, "reflectance_percent": {"450 nm": 51, "550 nm": 57, "633 nm": 59, "650 nm": 59}, "permittivity_at_633_nm": {"ε1": -5.7, "ε2": 19}, "interband_ε2": {"0.5 eV": 59, "0.75 eV": 39, "1 eV": 32, "1.25 eV": 33, "1.5 eV": 26, "2 eV": 18, "3 eV": 8.3, "5 eV": 5.2}, "plasmonic_quality_−ε1/ε2_at_633_nm": 0.3, "colour_CIELAB": {"L*": 80, "a*": 0, "b*": 5, "C*": 5}, "sunlight_absorbed_by_an_opaque_piece_percent": 42, "daylight_through_a_10_nm_film_percent": 29, "width_of_hyperbolic_range_eV": 0.0, "absorption_of_a_small_sphere_in_water_um2_per_um3": {"400 to 700 nm": 23, "700 to 1350 nm": 5.2}, "mean_interband_ε2_from_800_to_2500_nm": 36}, "ground_state": {"method": "r²SCAN", "program": "dft", "energy_above_hull_meV_per_atom": 46, "magnetic_order": "none"}, "notes_on_the_results": {"notes": ["The free electrons' plasma energy is 2.63 eV (2.6 along a, 2.7 along b and 2.6 along c). The mean ε₁ first rises through zero at 0.86 eV, but with an ε₂ of 34 that is too damped to count as a plasmon. The lowest zero that is sharp, or has little loss, is the plasmon at 11.73 eV.", "The mean ε₂ of the transitions between bands is already over 1 at 0.3 eV, the lowest energy that is looked at, so no onset is given. A clear window, in which it stays under 1 just above the plasmon, is looked for only where the plasmon lies under 5 eV.", "At 633 nm, depending on the polarisation, it reflects 56% along a, 62% along b and 60% along c, a contrast of 6 points.", "The absorption of a small sphere of it in water has no strong, clear peak between 0.5 and 5 eV, but rises to 66 μm² per μm³ by 5 eV. The sphere's plasmon needs ε₁ near −3.5 and a small ε₂.", "From 4.53 eV to 6.02 eV, ε₁ is negative for one polarisation and positive for another, and that is the widest of several such stretches. But to count as hyperbolic it has to be larger in size than ε₂ in both, and no such range is 0.05 eV wide. Within that stretch it comes nearest at 5.38 eV, where ε is 0.58 + 5.1i along a, −0.63 + 5.7i along b and 0.51 + 5.8i along c."]}, "run_times": {"this_property": ["r²SCAN single point with independent-particle optics (9 atoms, 240 k-points, 120-point k-mesh for the optics, 185 bands, k·p interpolation between the k-points): 4.1 min on 4 vCPUs (Intel Xeon)."]}}